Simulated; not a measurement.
{"formula": "ZnGeTeO6", "space_group": "P312", "property": "infrared spectrum", "method": {"name": "r²SCAN, from the harmonic vibrations at Γ and the Born charges", "program": "dft", "known_error": "In our tests of r²SCAN on 200 measured infrared and Raman lines of 41 crystals, half of the frequencies were within 1.6% and nine in ten within 7%, soft ones worst, but no intensity was compared with a measurement."}, "notes": ["By symmetry, the optical modes are 3A1, seen in Raman spectra alone; 5A2, seen in infrared spectra alone; and 8E, seen in both Raman and infrared spectra.", "Only a few kinds of bond are examined in naming a mode's motion, so it may also stretch others.", "The lines are at their harmonic, transverse frequencies. Stability away from Γ wasn't calculated. Intensities are areas, averaged over directions and for a mole of the formula as it's written. A relative one has the largest as 100, and is null where symmetry forbids the line. Brackets give the direction of the field that is absorbed. Only the main shares of the kinetic energy are given.", "The values leave out spin–orbit coupling.", "The remaining notes are on the crystal's structure and ground state.", "The gap in r²SCAN is typically 20 to 30% too narrow, by our tests."], "values": {"infrared_active_lines": 13, "strongest_line_cm-1": 539, "its_intensity_km_per_mol": 1956, "total_intensity_km_per_mol": 5807, "highest_polar_longitudinal_frequency_cm-1": 746, "lines": [{"frequency_cm-1": 138, "symmetry": "A2 (∥ c)", "relative_intensity": 13, "raman_active": false, "kinetic_energy": "Zn 79%"}, {"frequency_cm-1": 143, "symmetry": "E (⊥ c)", "relative_intensity": 12, "raman_active": true, "kinetic_energy": "Zn 82%"}, {"frequency_cm-1": 151, "symmetry": "A2 (∥ c)", "relative_intensity": 0, "raman_active": false, "kinetic_energy": "Ge 55%, Te 40%"}, {"frequency_cm-1": 298, "symmetry": "E (⊥ c)", "relative_intensity": 0, "raman_active": true, "kinetic_energy": "O 86%"}, {"frequency_cm-1": 312, "symmetry": "A2 (∥ c)", "relative_intensity": 0, "raman_active": false, "kinetic_energy": "O 89%"}, {"frequency_cm-1": 343, "symmetry": "E (⊥ c)", "relative_intensity": 74, "raman_active": true, "kinetic_energy": "O 82%"}, {"frequency_cm-1": 365, "symmetry": "E (⊥ c)", "relative_intensity": 0, "raman_active": true, "kinetic_energy": "Ge 48%, Te 32%, O 20%"}, {"frequency_cm-1": 419, "symmetry": "A1", "relative_intensity": null, "raman_active": true, "kinetic_energy": "O 100%"}, {"frequency_cm-1": 492, "symmetry": "E (⊥ c)", "relative_intensity": 30, "raman_active": true, "kinetic_energy": "O 94%", "motion": "stretches Ge–O"}, {"frequency_cm-1": 539, "symmetry": "E (⊥ c)", "relative_intensity": 100, "raman_active": true, "kinetic_energy": "O 90%", "motion": "stretches Ge–O"}, {"frequency_cm-1": 541, "symmetry": "A2 (∥ c)", "relative_intensity": 30, "raman_active": false, "kinetic_energy": "O 79%, Ge 17%", "motion": "stretches Ge–O"}, {"frequency_cm-1": 625, "symmetry": "E (⊥ c)", "relative_intensity": 0, "raman_active": true, "kinetic_energy": "O 100%", "motion": "stretches Te–O"}, {"frequency_cm-1": 639, "symmetry": "A2 (∥ c)", "relative_intensity": 26, "raman_active": false, "kinetic_energy": "O 85%", "motion": "stretches Te–O"}, {"frequency_cm-1": 660, "symmetry": "A1", "relative_intensity": null, "raman_active": true, "kinetic_energy": "O 100%", "motion": "stretches Ge–O"}, {"frequency_cm-1": 691, "symmetry": "E (⊥ c)", "relative_intensity": 11, "raman_active": true, "kinetic_energy": "O 95%", "motion": "stretches Te–O"}, {"frequency_cm-1": 710, "symmetry": "A1", "relative_intensity": null, "raman_active": true, "kinetic_energy": "O 100%", "motion": "stretches Te–O"}]}, "structure": {"cell": {"a": 4.981, "c": 4.516}, "sites": [["Zn", "1a", 0, 0, 0], ["Ge", "1d", "1/3", "2/3", 0.5], ["Te", "1f", "2/3", "1/3", 0.5], ["O", "6l", 0.0047, 0.3598, 0.7306]], "relaxed_in": "r²SCAN", "starting_structure": "a calculated one, made by putting other elements into a structure from the Materials Project or the Crystallography Open Database and relaxing it with the learned potential PET-OMat"}, "ground_state": {"method": "r²SCAN", "program": "dft", "energy_above_hull_meV_per_atom": 9, "magnetic_order": "none"}, "notes_on_the_results": {"notes": ["The Born charges, as means over directions and each element's atoms, are 2.73 for Zn, 3.84 for Ge, 4.86 for Te and −1.91 for O. A line's dipole needn't follow from the mean Born charges, since their principal values run from 2.65 to 4.44 for Ge and from −2.40 to −1.17 for O."]}, "run_times": {"this_property": ["r²SCAN DFPT Γ-point phonons, permittivity and Born charges with their ground state (9 atoms, 150 k-points, further k-points of its own for the field's response): 21 s on 16 vCPUs (AMD EPYC)."]}}